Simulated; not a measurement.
{"formula": "K2Cr2PuS6", "space_group": "C2/m", "property": "effective masses", "method": {"name": "r²SCAN without spin–orbit coupling or phonons, as the bare bands' conductivity masses, averaged over each edge's carriers at 300 K", "program": "The DFT code and BoltzTraP2 26.3.1"}, "notes": ["A carrier's mass is the harmonic mean over directions.", "The distance to the next band is the least at one k-point, among the states within 0.1 eV of the edge.", "A density-of-states mass is that of one band with both spins which would hold as many carriers.", "The moments are held in their order, which a real crystal may have lost at 300 K. Another order, even of nearly the same energy, can halve or double a heavy mass.", "Values are capped at 50 mₑ. A heavier mass is only rough, and the interpolation's noise can make it far too light.", "In reality an actinide's 5f bands are much changed by spin–orbit coupling and by correlation, which are left out, so the figures for any edge that is made of them are only a rough guide.", "Coordinates of k are in the reciprocal axes of the conventional cell.", "The remaining notes are on the crystal's structure and ground state.", "A partly filled 5f shell has several states in r²SCAN, and a calculation can end in one that is up to 0.1 eV per atom above the lowest, with another gap and another ranking of the magnetic orders.", "r²SCAN puts the filled 5f levels of plutonium too high and the empty ones too low, so the real gap may be much wider than r²SCAN's.", "r²SCAN can choose the wrong magnetic order, or give one to a crystal that really has none."], "caution": "Some of these results are doubtful; see the notes after them.", "structure": {"cell": {"a": 6.267, "b": 11.203, "c": 7.739, "beta": 105.43}, "sites": [["K", "4g", 0, 0.1616, 0], ["Cr", "4h", 0, 0.3344, 0.5], ["Pu", "2c", 0, 0, 0.5], ["S", "4i", 0.3039, 0, 0.3128], ["S", "8j", 0.2357, 0.1821, 0.6807]], "relaxed_in": "r²SCAN", "starting_structure": "a calculated one from the Alexandria database"}, "values": {"electron_mass_mₑ": 3.7, "electron_masses_by_direction_mₑ": {"along a": 1.6, "along b": 6.7, "normal to the ab plane": 46}, "electron_density_of_states_mass_mₑ": 4.6, "effective_density_of_conduction_states_at_300_K_per_cm3": 2.5e+20, "conduction_bottom_at": "near k = (0.62, 0, −0.16)", "distance_to_the_next_conduction_band_of_its_spin_eV": 0.1, "distance_to_the_conduction_bottom_of_the_other_spin_eV": 1.23, "hole_mass_mₑ": 6.5, "hole_masses_by_direction_mₑ": {"at 6° from a": 2.5, "at 6° from the normal to the ab plane": 22, "along b": "over 50"}, "hole_density_of_states_mass_mₑ": 5.0, "effective_density_of_valence_states_at_300_K_per_cm3": 2.8e+20, "valence_top_at": "zone-boundary point k = (0, 1, 0)", "distance_to_the_next_valence_band_of_its_spin_eV": 0.14, "distance_to_the_valence_top_of_the_other_spin_eV": 0.67}, "ground_state": {"method": "r²SCAN", "program": "dft", "energy_above_hull_meV_per_atom": 10, "magnetic_order": "ferromagnetic", "kind_of_order_is_decided_in_this_method": false}, "notes_on_the_results": {"notes": ["Holes, whose edge lies at the zone-boundary point k = (0, 1, 0): 2.50 mₑ at 6° from a, 21.7 at 6° from the normal to the ab plane and 56 along b, with a harmonic mean of 6.47. Their density-of-states mass, that of one band with both spins which would hold as many carriers as all their valleys do, is 4.99 mₑ. At the edge's own wavevector, the next band of its spin lies 0.34 eV lower. Among the states within 0.1 eV of the edge, that vertical distance falls to about 0.14 eV. The other spin's edge lies about 0.67 eV lower.", "HSE06 puts the valence top at Γ, so the holes' masses may differ from these.", "The gap of these bands, 0.69 eV, is well under HSE06's, 1.98, so their edges may be other states than the real ones, or have other shapes.", "The remaining notes are on the crystal's structure and ground state.", "The ground state's moments on plutonium are the spins alone, without the orbital moments that spin–orbit coupling brings. The real moments on plutonium, and their order, may be quite different, or they may vanish.", "The magnetic order is undecided, since the lowest states are too close to rank with confidence."], "on_the_method": {"known_error": "We have no test on magnets or on bands as narrow as its electrons' and holes', whose masses depend strongly on the functional, and whose real carriers often hop as small polarons."}}, "run_times": {"this_property": ["r²SCAN single point with band energies, 6 runs (11 atoms, 160 k-points, spin-polarised): from 25 s (bands at 72 k-points) to 92 s (bands at 320 k-points) on 16 vCPUs, summing to 6.1 min.", "BoltzTraP2, band interpolation and Boltzmann transport (11 atoms, 5 bands, 566 irreducible k-points): 7 s on 4 vCPUs (AMD EPYC).", "Together these used 98 vCPU-minutes."]}}